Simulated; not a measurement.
{"formula": "TlIn2F7", "space_group": "Cmmm", "property": "band gap", "method": {"name": "HSE06, without phonons or spin–orbit coupling, but for the values that name the coupling", "program": "dft"}, "notes": ["The change that spin–orbit coupling makes to the gap is from HSE06 made self-consistent with it.", "In our tests on five halides of Tl or Pb, HSE06's gap with the coupling was 0.4 to 1.0 eV narrower than the measured one.", "Coordinates of k are in the reciprocal axes of the conventional cell."], "structure": {"cell": {"a": 6.678, "b": 10.991, "c": 4.168}, "sites": [["Tl", "2a", 0, 0, 0], ["In", "4j", 0, 0.308, 0.5], ["F", "2c", 0.5, 0, 0.5], ["F", "4i", 0, 0.2983, 0], ["F", "8q", 0.1889, 0.1453, 0.5]], "relaxed_in": "r²SCAN", "starting_structure": "a calculated one from the Alexandria database"}, "values": {"band_gap_eV": 5.12, "gap_type": "indirect", "valence_top_at": "zone-boundary point k = (0, 1, 0.5)", "conduction_bottom_at": "Γ", "least_direct_gap_eV": 5.48, "least_direct_gap_at": "zone-boundary point k = (0, 1, 0)", "band_gap_with_spin_orbit_eV": 5.11, "least_direct_gap_with_spin_orbit_eV": 5.41}, "ground_state": {"method": "r²SCAN", "program": "dft", "energy_above_hull_meV_per_atom": 0, "band_gap_eV": 4.36, "band_gap_with_spin_orbit_eV": 4.35, "magnetic_order": "none"}, "notes_on_the_results": {"on_the_method": {"known_error": "In our tests on ten ionic halides to which it gave 4 to 6 eV, HSE06 was 1.1 to 2.6 eV narrower than the measured band gap."}}, "run_times": {"this_property": ["HSE06 single point with band energies, 2 runs (10 atoms): 7 s (36 k-points, bands at 3 k-points) and 12 s (45 k-points, bands at 6 k-points) on 16 vCPUs (AMD EPYC).", "HSE06+SOC single point with band energies (10 atoms, 36 k-points, bands at 3 k-points): 38 s on 16 vCPUs (AMD EPYC).", "Together these used 15 vCPU-minutes."]}}